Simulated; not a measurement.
{"formula": "Sr2P2S6·10H2O", "space_group": "P-1", "property": "effective masses", "method": {"name": "r²SCAN+rVV10 without spin–orbit coupling or phonons, as the bare bands' conductivity masses, averaged over each edge's carriers at 300 K", "program": "The DFT code and BoltzTraP2 26.3.1", "known_error": "We have no test on bands as narrow as its holes', whose masses depend strongly on the functional, and whose real carriers often hop as small polarons, while in our tests the electrons' masses of 12 semiconductors were 8% off HSE06's."}, "notes": ["A carrier's mass is the harmonic mean over directions.", "The distance to the next band is the least at one k-point, among the states within 0.1 eV of the edge.", "A density-of-states mass gives the effective density of states at 300 K, and can lie under the conductivity mass where a band isn't parabolic.", "Values are capped at 50 mₑ. A heavier mass is only rough, and the interpolation's noise can make it far too light.", "Coordinates of k are in the reciprocal axes of the conventional cell.", "The remaining notes are on the crystal's structure and ground state.", "The gap in r²SCAN+rVV10 is typically 20 to 30% too narrow, by our tests."], "caution": "Some of these results are doubtful; see the notes after them.", "values": {"electron_mass_mₑ": 0.89, "electron_masses_by_direction_mₑ": {"at 6° from the normal to the ac plane": 0.4, "at 6° from the normal to the ab plane": 1.9, "at 4° from a": 3.0}, "electron_density_of_states_mass_mₑ": 1.2, "effective_density_of_conduction_states_at_300_K_per_cm3": 3.1e+19, "conduction_bottom_at": "zone-boundary point k = (0.5, −0.5, 0)", "distance_to_the_next_conduction_band_eV": 0.16, "hole_mass_mₑ": 41, "hole_masses_by_direction_mₑ": {"at 4° from b": 17, "at 27° from the normal to the bc plane": "over 50", "at 3° from [10−1]": "over 50"}, "hole_density_of_states_mass_mₑ": 13, "effective_density_of_valence_states_at_300_K_per_cm3": 1.1e+21, "valence_top_at": "zone-boundary point k = (0.5, 0, 0)", "distance_to_the_next_valence_band_eV": 0.02}, "structure": {"cell": {"a": 8.24, "b": 9.047, "c": 12.604, "alpha": 91.49, "beta": 100.78, "gamma": 92.48}, "sites": [["Sr", "2i", 0.0056, -0.0012, 0.3249], ["Sr", "2i", 0.4734, 0.4865, 0.8187], ["H", "2i", 0.019, 0.7582, 0.4955], ["H", "2i", 0.0542, 0.2771, 0.1913], ["H", "2i", 0.0773, 0.2649, 0.8341], ["H", "2i", 0.1065, 0.3539, 0.7335], ["H", "2i", 0.097, 0.6032, 0.7174], ["H", "2i", 0.1642, 0.3181, 0.3028], ["H", "2i", 0.1714, 0.2174, 0.5344], ["H", "2i", 0.1597, 0.6196, 0.1493], ["H", "2i", 0.1877, 0.5395, 0.6298], ["H", "2i", 0.2149, 0.5888, 0.272], ["H", "2i", 0.2222, 0.5826, 0.9747], ["H", "2i", 0.2666, 0.4198, 0.9972], ["H", "2i", 0.29, 0.9591, 0.5615], ["H", "2i", 0.3391, 0.8588, 0.6577], ["H", "2i", 0.3804, 0.9047, 0.4014], ["H", "2i", 0.3708, 0.0763, 0.4108], ["H", "2i", 0.3709, 0.18, 0.1159], ["H", "2i", 0.3785, 0.1523, 0.8778], ["H", "2i", 0.4363, 0.8345, 0.1308], ["H", "2i", 0.529, 0.764, 0.9697], ["P", "2i", 0.1053, 0.9223, 0.0103], ["P", "2i", 0.4553, 0.6153, 0.4971], ["O", "2i", 0.0557, 0.274, 0.2692], ["O", "2i", 0.0627, 0.1656, 0.5103], ["O", "2i", 0.0923, 0.2535, 0.7592], ["O", "2i", 0.1798, 0.5315, 0.7064], ["O", "2i", 0.2306, 0.559, 0.1998], ["O", "2i", 0.2639, 0.9361, 0.6321], ["O", "2i", 0.3123, 0.9829, 0.4225], ["O", "2i", 0.312, 0.5141, 0.977], ["O", "2i", 0.428, 0.2679, 0.0939], ["O", "2i", 0.4728, 0.2246, 0.8852], ["S", "2i", 0.0027, 0.2868, 0.0008], ["S", "2i", 0.2057, 0.5888, 0.4579], ["S", "2i", 0.2316, 0.9469, 0.8901], ["S", "2i", 0.2392, 0.9728, 0.1597], ["S", "2i", 0.442, 0.2777, 0.6147], ["S", "2i", 0.4565, 0.2948, 0.3524]], "relaxed_in": "r²SCAN+rVV10", "starting_structure": "a measured one from the Crystallography Open Database"}, "ground_state": {"method": "r²SCAN+rVV10", "program": "dft", "energy_above_hull_meV_per_atom": 25, "magnetic_order": "none"}, "notes_on_the_results": {"notes": ["Holes, whose edge lies at the zone-boundary point k = (0.5, 0, 0): 17.3 mₑ at 4° from b, 100 at 27° from the normal to the bc plane and 190 at 3° from [10−1], with a harmonic mean of 41.3. Their density-of-states mass, with all bands and valleys, is 12.7 mₑ. At the edge's own wavevector, the next band lies 0.08 eV lower. Among the states within 0.1 eV of the edge, that vertical distance falls to about 0.02 eV.", "HSE06 puts the valence top at Γ, so the holes' masses may differ from these."]}, "run_times": {"this_property": ["r²SCAN+rVV10 single point with band energies, 6 runs (80 atoms, 12 k-points): from 27 s (bands at 31 k-points) to 2.0 min (bands at 249 k-points) on 16 vCPUs (AMD EPYC), summing to 8.4 min.", "BoltzTraP2, band interpolation and Boltzmann transport (80 atoms, 12 bands, 642 irreducible k-points): 27 s on 4 vCPUs (AMD EPYC).", "Together these used 2.3 vCPU-hours."]}}